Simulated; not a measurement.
{"formula": "Sr2MgCu3As4", "space_group": "P-4m2", "property": "optical response and colour of a metal", "method": {"name": "r²SCAN", "program": "dft", "known_error": "In our tests on 21 metals, its reflectance near 633 nm missed the measured one by 4 percentage points in the median, but by 19 to 28 in copper, TiN and AuAl₂, and in an earlier test by 38 in VN."}, "notes": ["The spectrum is that of independent particles, without local fields or spin–orbit coupling. The free electrons' damping isn't calculated, but taken as 0.1 eV. The transitions between bands are smeared by 0.1 eV, and their lifetimes, which would smooth peaks and dips, are left out.", "A reflectance is a flat surface's at normal incidence, and the colour is that of its mirror reflection in daylight. They and ε are means over polarisations. The film is free-standing and has that mean ε, and the sunlight is AM1.5G. The sphere is far smaller than the wavelength, and a value for a range is a mean over photon energy. The dip is the lowest clear local minimum from 390 to 750 nm, and its place is only rough.", "r²SCAN puts the filled d bands of Cu too high, so any transitions from them begin too low, in a true metal by some tenths of an eV.", "The lowest plasmon is taken as the first energy at which ε₁ rises through zero with an ε₂ under 2, or under 5 if that zero is sharp. The strongest peak of energy loss can lie far higher. Over 8 eV ε₁ often grazes zero, so the plasmon can be many eV wide, and another zero could have counted. Its energy hasn't been tested against measurement."], "values": {"unscreened_plasma_energy_of_free_electrons_eV": 4.35, "least_unscreened_plasma_energy_over_polarisations_eV": 0.52, "polarisation_of_plasmon_and_onset": "across c", "lowest_plasmon_eV": 14.35, "interband_onset_eV": null, "reflectance_percent": {"450 nm": 37, "550 nm": 34, "633 nm": 29, "650 nm": 29}, "permittivity_at_633_nm": {"ε1": 8.9, "ε2": 5.4}, "dip_in_reflectance": {"wavelength_nm": 650, "reflectance_percent": 29}, "interband_ε2": {"0.5 eV": 6.9, "0.75 eV": 5.7, "1 eV": 4.6, "1.25 eV": 4.0, "1.5 eV": 3.7, "2 eV": 5.3, "3 eV": 13, "5 eV": 8.6}, "colour_CIELAB": {"L*": 64, "a*": -4, "b*": -5, "C*": 7}, "sunlight_absorbed_by_an_opaque_piece_percent": 55, "daylight_through_a_10_nm_film_percent": 42, "width_of_hyperbolic_range_eV": 1.08, "absorption_of_a_small_sphere_in_water_um2_per_um3": {"400 to 700 nm": 11, "700 to 1350 nm": 12}, "mean_interband_ε2_from_800_to_2500_nm": 4.8}, "structure": {"cell": {"a": 4.348, "c": 10.404}, "sites": [["Sr", "2g", 0, 0.5, 0.2634], ["Mg", "1a", 0, 0, 0], ["Cu", "1b", 0.5, 0.5, 0], ["Cu", "2g", 0, 0.5, 0.6183], ["As", "1c", 0.5, 0.5, 0.5], ["As", "1d", 0, 0, 0.5], ["As", "2g", 0, 0.5, 0.8565]], "relaxed_in": "r²SCAN", "starting_structure": "a calculated one from the Alexandria database"}, "ground_state": {"method": "r²SCAN", "program": "dft", "energy_above_hull_meV_per_atom": 32, "magnetic_order": "none"}, "notes_on_the_results": {"notes": ["The free electrons' plasma energy is 4.35 eV (5.3 across c and 0.5 along c). The plasmon is given for light polarised across c, where the crystal conducts best. That polarisation's ε₁ first rises through zero at 1.61 eV, but with an ε₂ of 4.7 that is too damped to count as a plasmon. With such a loss a zero counts only if its width is under a fifth of its energy, and this one's width is 0.64 eV. The lowest zero that is sharp, or has little loss, is the plasmon at 14.35 eV.", "Up to 8 eV, the mean ε₂ of the transitions between bands has a local peak of 14 at 3.4 eV. For light polarised across c, the ε₂ of the transitions between bands is already over 1 at 0.3 eV, the lowest energy that is looked at, so no onset is given. A clear window, in which it stays under 1 just above the plasmon, is looked for only where the plasmon lies under 5 eV.", "At 633 nm, by axis, ε is 3.7 + 4.6i across c and 19 + 6.9i along c. Depending on the polarisation, it reflects 22% across c and 41% along c, a contrast of 19 points.", "Between 0.5 and 5 eV, a small sphere of it in water absorbs with its most prominent peak at 1.45 eV, where its cross-section for each volume is 23 μm² per μm³ and ε is −3.1 + 4.6i for the polarisation that absorbs most. By 5 eV that cross-section has risen further, to 55. The sphere's plasmon needs ε₁ near −3.5 and a small ε₂.", "From 0.3 eV, the lowest energy that is looked at, to 1.38 eV the crystal is hyperbolic: ε₁ is negative for one polarisation and positive for another, and in both larger in size than ε₂. The loss matters least at 0.61 eV, where ε is −64 + 20i across c and 15 + 4.7i along c. Its upper end is set by the negative ε₁, and just beyond it ε is −4.5 + 4.7i across c."]}, "run_times": {"this_property": ["r²SCAN single point with independent-particle optics (10 atoms, 294 k-points, 147-point k-mesh for the optics, 142 bands, k·p interpolation between the k-points): 1.9 min on 4 vCPUs (Intel Xeon)."]}}